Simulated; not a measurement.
{"formula": "Pd", "space_group": "Fm-3m", "property": "the elastic constants, and the bulk, shear and Young's moduli", "method": {"name": "small strains, starting from the crystal as relaxed in LAK", "program": "VASP 6.6.1", "run_in": "LAK", "as_run": ["VASP strained the relaxed crystal, in LAK."], "in_general": "The cell is strained slightly along each independent direction, its atoms are relaxed, and the elastic constants are read from the stresses, in the ground state's own method and magnetic order. The moduli are Hill's means for a dense polycrystal at 0 K. They say how a perfect crystal gives at first, and nothing of when it yields or breaks. Our DFT code, VASP or ABINIT gives the forces and stresses, and our own scripts fit the constants to them. Outside our DFT code they also relax the atoms, and they correct VASP's stress for its cutoff."}, "notes": ["VASP strained the relaxed crystal, in LAK."], "structure": {"cell": {"a": 4.025}, "sites": [["Pd", "4a", 0, 0, 0]], "relaxed_in": "LAK", "starting_structure": "a measured one from the Crystallography Open Database"}, "values": {"bulk_modulus_in_GPa": 128, "shear_modulus_in_GPa": 39, "Young's_modulus_in_GPa": 105}, "notes_on_the_results": {"notes": ["Elastic constants in GPa (atoms relaxed under strains of about 2%): C₁₁ = 162, C₁₂ = 112, C₄₄ = 51.7.", "A polycrystal, by Hill's mean: bulk modulus 128 GPa, shear modulus 38.6 GPa, Young's modulus 105 GPa, Poisson's ratio 0.36."]}, "run_times": {"this_calculation": ["The learned potential PET-OMat, finite-difference Hessian to precondition DFT's relaxation, 3 runs (1 atom): 1 s each on 4 vCPUs (AMD EPYC), summing to 3 s.", "VASP, LAK relaxation in a fixed cell for the elastic constants, 2 runs (1 atom, 29×29×29 k-mesh, spin-polarised, 1 step): 3.6 to 5.0 min each on 32 vCPUs.", "VASP, LAK relaxation in a fixed cell for the elastic constants (1 atom, 29×29×29 k-mesh, spin-polarised, 1 step): 35 s on 16 vCPUs (AMD EPYC).", "Together these used 4.7 vCPU-hours."]}}